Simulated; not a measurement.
{"formula": "Li4TlSbO6", "space_group": "C2", "property": "refractive index and optical absorption", "method": {"name": "r²SCAN by independent particles, moved to HSE06's gap, without excitons, local fields, phonons or spin–orbit coupling", "program": "dft", "known_error": "In our tests on 54 crystals with direct gaps over 1.2 eV, it missed the refractive index measured below the gap by 3% on average, while Abbe numbers were about a quarter too high, and absorption near the edge was often only half the measured."}, "notes": ["If p, d or f levels of Tl and Sb form a band edge, spin–orbit coupling mixes them, which can brighten a weak or forbidden transition, though not one that parity forbids, and can shrink the spread between polarisations.", "The onsets share the error of HSE06's gap. In our tests on 31 oxides and halides of Zn, Cd, Ga, In, Ge, Sn or Sb, HSE06's gap was nearly always narrower than the measured one, by 0.55 eV on average.", "The remaining notes are on the crystal's structure and ground state.", "The gap in r²SCAN is typically 20 to 30% too narrow, by our tests."], "structure": {"cell": {"a": 5.392, "b": 9.462, "c": 5.231, "beta": 109.32}, "sites": [["Li", "2a", 0, 0, 0], ["Li", "2a", 0, 0.3053, 0], ["Li", "2a", 0, 0.6738, 0], ["Li", "2b", 0, 0.8246, 0.5], ["Tl", "2b", 0, 0.4899, 0.5], ["Sb", "2b", 0, 0.158, 0.5], ["O", "4c", 0.2216, 0.0088, 0.7394], ["O", "4c", 0.2275, 0.1615, 0.2671], ["O", "4c", 0.2284, 0.3066, 0.7398]], "relaxed_in": "r²SCAN", "starting_structure": "a calculated one from the Open Quantum Materials Database"}, "values": {"refractive_index_at_long_wavelengths": 1.91, "electronic_permittivity": 3.64, "refractive_index_at_589_nm": 1.95, "refractive_index_at_589_nm_by_polarisation": {"nearly perpendicular to the ab plane": 1.91, "at 5° from a": 1.97, "along b": 1.98}, "birefringence_at_long_wavelengths": 0.062, "birefringence_at_589_nm": 0.067, "abbe_number": 29, "onset_of_direct_absorption_at_1_per_μm_eV": 4.25, "onset_above_band_gap_eV": 0.6, "onset_of_direct_absorption_at_10_per_μm_eV": 4.71, "direct_absorption_at_589_nm_per_μm": 0, "efficiency_of_an_ideal_solar_cell_0.5_μm_thick_by_direct_absorption_percent": 0.0}, "ground_state": {"method": "r²SCAN", "program": "dft", "energy_above_hull_meV_per_atom": 22, "magnetic_order": "none"}, "notes_on_the_results": {"notes": ["Every transition is moved up by 0.96 eV, which makes the least direct gap 3.83 eV, as in HSE06. The band gap in HSE06 is 3.65 eV, and without phonons nothing is absorbed between the two.", "The transition across r²SCAN's least direct gap, at Γ, is weak: its Kane energy 2|p|²/m is 0.25 eV, as a mean over polarisations. That is summed over the 2 transitions within about 0.03 eV of the lowest. The first transition at that point whose mean Kane energy is 1 eV or more lies 0.43 eV higher.", "Direct absorption that is under 1 per μm, but can still matter in a thick piece, begins at the least direct gap of 3.83 eV.", "Some polarisation reaches 1 per μm at 4.14 eV, and at 4.33 eV all of them do, a spread of 0.19 eV. The first polarisation lies along b and the last at 11° from a, 90° apart.", "Up to 11 eV, the mean ε₂, smoothed by 0.1 eV, has 5 peaks, of which the lowest in energy and the most prominent are 2.6 at 5.6 eV, 2.8 at 6.8 eV, 3.1 at 7.9 eV and 4.3 at 10.3 eV."]}, "run_times": {"this_property": ["HSE06 single point with band energies (12 atoms, 80 k-points, bands at 4 k-points): 27 s on 16 vCPUs (Intel Xeon).", "r²SCAN single point with independent-particle optics (12 atoms, 135 k-points, 69 bands, k·p interpolation between the k-points): 79 s on 4 vCPUs (Intel Xeon).", "r²SCAN single point with independent-particle optics (12 atoms, 135 k-points, 1 k-point for the optics, 18 empty bands): 34 s on 4 vCPUs (Intel Xeon).", "Together these used 15 vCPU-minutes."]}}